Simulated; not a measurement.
{"material": "amorphous W₅₀N₃₉Si₁₁", "nominal_atomic_percent": {"N": 39.0, "Si": 11.0, "W": 50.0}, "how_its_cells_were_made": "The learned potential PET-MAD-S 1.6 cooled 6 melts of about 100 atoms (starting temperature 3400 to 4000 K) at 75 to 87 K/ps, with its pressure corrected to DFT's, to 45% of their starting temperature, and then to 300 K in a few ps. VASP, in r²SCAN at one k-point, without spin, then relaxed each glass's atoms and volume at 0 K. Springs keep nitrogen atoms from pairing while a cell is hot, so a real melt might lose that nitrogen as gas. So fast a quench leaves more disorder than a real glass has, and the composition may really crystallise or unmix. A quench can leave far fewer Si–N bonds than a sputtered film has.", "cell": "Number 3 of 6. One cell's values scatter about the glass's.", "atoms_in_the_cell": {"N": 38, "Si": 11, "W": 49}, "structure": {"method": "A learned potential's quench, relaxed in r²SCAN by VASP.", "cubic_cell_side_angstrom": 10.815, "positions_angstrom": {"N": [[4.62, 4.77, 10.0], [9.22, 0.64, 6.14], [1.15, 9.66, 4.1], [3.21, 2.01, 0.39], [9.42, 8.0, 8.28], [6.02, 9.03, 4.97], [5.86, 7.2, 10.23], [6.39, 0.16, 7.18], [9.47, 1.61, 3.84], [3.2, 3.79, 8.18], [3.45, 0.62, 6.26], [9.35, 9.41, 4.84], [6.43, 6.6, 6.64], [0.63, 8.58, 6.66], [3.04, 7.74, 3.37], [0.11, 5.13, 8.43], [10.77, 10.6, 8.15], [0.89, 8.46, 9.54], [2.46, 6.07, 9.07], [8.45, 9.55, 10.33], [2.55, 6.31, 6.16], [9.88, 5.83, 5.78], [4.5, 4.3, 5.95], [1.14, 3.53, 10.72], [3.93, 10.24, 0.19], [1.2, 10.66, 0.16], [7.27, 0.05, 2.95], [9.39, 2.55, 8.03], [2.94, 7.13, 1.08], [10.18, 4.06, 3.04], [4.49, 1.4, 3.72], [6.46, 3.05, 7.53], [0.42, 6.54, 0.63], [2.89, 10.55, 2.47], [8.31, 3.4, 5.64], [0.75, 6.92, 4.06], [6.4, 4.67, 4.41], [2.41, 0.56, 8.74]], "Si": [[6.59, 2.9, 0.56], [8.27, 6.75, 2.99], [3.98, 5.85, 5.25], [1.05, 2.85, 5.67], [2.49, 4.17, 3.06], [4.44, 8.81, 4.2], [9.55, 8.68, 1.65], [8.72, 1.47, 10.73], [8.32, 5.47, 9.06], [8.08, 2.69, 4.05], [4.04, 8.72, 7.62]], "W": [[4.14, 6.17, 2.49], [4.46, 0.35, 7.97], [4.28, 3.83, 1.04], [4.97, 3.15, 8.88], [3.09, 1.76, 2.32], [3.4, 2.66, 6.5], [10.19, 3.69, 9.67], [6.25, 6.83, 4.54], [6.37, 8.91, 7.14], [6.59, 4.75, 2.45], [1.27, 7.44, 2.21], [3.81, 6.58, 10.25], [6.3, 7.61, 1.55], [1.8, 4.91, 7.46], [9.76, 7.48, 4.69], [2.11, 8.27, 5.21], [7.64, 9.16, 3.83], [1.94, 7.66, 7.88], [3.77, 8.89, 1.68], [7.67, 7.93, 9.56], [7.14, 10.09, 1.01], [8.38, 6.85, 6.93], [6.18, 1.65, 2.6], [10.68, 0.28, 4.79], [10.52, 6.83, 9.46], [8.82, 3.58, 1.6], [0.37, 4.94, 4.42], [7.78, 1.5, 6.93], [7.68, 3.14, 9.25], [5.2, 9.07, 9.92], [6.46, 5.32, 10.66], [9.54, 9.53, 6.87], [6.69, 4.6, 6.32], [1.73, 10.36, 7.03], [0.43, 1.78, 7.86], [4.65, 3.41, 4.08], [9.09, 6.32, 0.72], [0.58, 2.29, 3.18], [0.85, 10.08, 2.11], [0.45, 4.67, 1.36], [2.37, 2.47, 9.45], [0.39, 1.64, 0.49], [5.05, 1.04, 10.74], [2.5, 9.65, 9.71], [9.29, 0.54, 2.18], [9.88, 4.14, 6.8], [10.31, 10.25, 9.99], [2.68, 0.21, 4.51], [7.34, 10.77, 9.07]]}}, "density": {"method": "The volume that VASP's r²SCAN gave after the learned potential's quench.", "known_error": "Against 31 measured amorphous metals it was 3% high on average, and its root-mean-square error in a change was 9%.", "g_per_cm3": 12.9}, "resistivity": {"method": "Calculated by the Kubo–Greenwood formula, in r²SCAN without spin, by our plane-wave PAW DFT code, at 500 eV on a shifted 3×3×3 mesh. The formula's delta function is broadened to a half-width of 0.1 eV at 1/e of its height. The conductivity is averaged over the axes. The structure is VASP's relaxed one, with no thermal motion, so the temperature enters only by the Fermi function. Spin–orbit coupling, localisation beyond the cell, and a real sample's impurities, voids and surfaces are left out.", "known_error": "It narrowly missed our bar on 93 measured amorphous metals with under 40% of Mn, Fe and Co. It was about 10% low on average, and the root-mean-square error of the logarithm was 26% (32% among films), against 53% for one constant. By a split made afterwards, the 71 that are based on transition metals give 21% against 28%, with 83% of clearly different pairs in the right order, where our bar is 85%. All ten that measure over 300 µΩ cm came out at 0.4 to 0.7 of that. Only one of the 93 held nitrogen, and none was a boride or phosphide of an early transition metal.", "cautions": ["Some of these results are doubtful; see the notes after them."], "at_300_k_microohm_cm": 278.0, "at_other_broadenings_microohm_cm": {"0.05 eV": 345.0, "0.2 eV": 252.0, "0.4 eV": 231.0}, "notes_on_the_results": {"cautions": ["In this cell, the program found no broadening at which the conductivity is level at 300 K.", "Halving or doubling the broadening changes it by over a fifth, so it isn't converged.", "The ten checked alloys that were calculated at over 200 µΩ cm came out at 0.5 to 1.4 of their measured values, and mostly too low."]}}, "density_of_states": {"method": "Our sums over the same levels, in r²SCAN without spin, by our plane-wave PAW DFT code, each broadened by exp(−x²/s²) with s = 0.15 eV, and counting both spins.", "known_error": "It wasn't checked against measurements. A measured Sommerfeld coefficient is larger than the bare one, by the electrons' coupling to vibrations and spins.", "at_the_fermi_level_per_ev_and_atom": 0.37}, "run_times": ["r²SCAN ground state and Kubo–Greenwood sums in our DFT code (98 atoms): 132 s on 16 vCPUs (AMD EPYC)."]}